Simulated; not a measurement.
{"formula": "Ca2GaTcO6", "space_group": "P2_1/c", "property": "magnetic ground state among collinear orders", "method": {"name": "r²SCAN", "program": "dft", "known_error": "On oxides and halides that come out as metals without a U in our tests, it told rightly whether a magnet has a net moment or is an antiferromagnet in 25 of 44, and gave moments to 32 of 38 that have no magnetic order. Its competing phases and elements may have used any of our builds. Put on one zero, their energies agreed within 0.13 meV per atom in nine of ten, but about one magnetic run in fifty ended in another state."}, "notes": ["The moments are spins alone, and a site's is that within a sphere whose radius is about 0.4 of its atom's shortest bond. That holds only a third to three quarters of a 4d or 5d ion's spin.", "A label such as O1 counts that element's sites, in the structure's order.", "The polarisation is averaged over about 0.1 eV.", "Without a U, r²SCAN can turn an insulating oxide or halide with moments into a metal.", "r²SCAN can give a metal moments that are too large, or that the real one lacks, and can choose the wrong order."], "caution": "Some of these results are doubtful; see the notes after them.", "structure": {"cell": {"a": 5.361, "b": 5.474, "c": 9.282, "beta": 124.84}, "sites": [["Ca", "4e", 0.2364, 0.0482, 0.7482], ["Ga", "2a", 0, 0, 0], ["Tc", "2d", 0.5, 0, 0.5], ["O", "4e", 0.1583, 0.208, 0.4546], ["O", "4e", 0.2577, 0.7094, 0.4577], ["O", "4e", 0.334, 0.0216, 0.2514]], "relaxed_in": "r²SCAN", "starting_structure": "a calculated one from the Alexandria database"}, "values": {"magnetic_order": "ferromagnetic", "kind_of_order_is_decided_in_this_method": true, "net_moment_μB_per_formula_unit": 2.0, "magnetisation_T": 0.21, "site_moments_μB": {"Tc": 1.13, "O1": 0.06, "O2": 0.03, "O3": 0.04}, "spin_polarisation_at_fermi_level_percent": 100, "whole_band_gap_of_the_insulating_spin_eV": 2.74, "list_of_orders": [{"order": "parallel spins", "energy_meV_per_magnetic_atom": 0}, {"order": "spins opposed in half of the Tc–Tc pairs at 5.36 Å, half at 5.39 Å and none at 5.47 Å", "energy_meV_per_magnetic_atom": 10.0}, {"order": "spins opposed in all of the Tc–Tc pairs at 5.36 Å, all at 5.39 Å and none at 5.47 Å", "energy_meV_per_magnetic_atom": 18.7}, {"order": "spins opposed in none of the Tc–Tc pairs at 5.36 Å, half at 5.39 Å and none at 5.47 Å", "energy_meV_per_magnetic_atom": 19.3}]}, "ground_state": {"method": "r²SCAN", "program": "dft", "energy_above_hull_meV_per_atom": 18}, "notes_on_the_results": {"notes": ["By their coarse meshes of k-points, the list's energies can be several meV off.", "This is the lowest state found from ten collinear starts. The list's distances and energies, per Tc, are from rougher runs with fewer k-points, on the structure relaxed from parallel spins. With the two compared states relaxed and with the full k-points, the best other state of short period (spins opposed in all of the pairs at 5.36 Å, all at 5.39 Å and none at 5.47 Å) lies 16.9 meV per Tc higher. An order that turns over less often, as with two layers up and two down, or unevenly, as with one spin in four, lies closer to parallel spins, at +9.0 meV per Tc with the full k-points, but isn't counted as the best other state. The list leaves out further states, from +23 up.", "It is a half-metal, with its gap in the minority spin."]}}